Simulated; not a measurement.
{"formula": "TiH2I3", "space_group": "P6_3/mmc", "property": "orbital make-up of the electronic states", "method": {"name": "r²SCAN+U+rVV10 (U = 1.4 eV on Ti), with Löwdin's projections of the states", "program": "our DFT code", "known_error": "In our tests on eleven compounds of Cr to Ni, VASP's U, which acts on other orbitals than our DFT code's, gave the d states 1 to 9 points more of the valence edge, in one made the lowest empty state another band's, and moved the d states' centre up by up to 0.4 eV and the anion's p down by up to 0.6 in the five where those were compared, while another choice of orbitals often changes a share by 10 to 60% of itself."}, "notes": ["Our DFT code projects the states on free atoms' orbitals, made orthogonal by Löwdin's method, and our own script averages over energy, so counts and shares are approximate.", "A shell's centre is the mean energy of the middle 80% of its filled states, over all its element's atoms, and its marks are the means around their 10% and 90% points. Its count includes its share of the bonds, so a formally empty shell has one too.", "Energies are from the valence-band top, and states are counted down to −12 eV, or −17 for Ti 3d and I 5p. A shell may have gaps between its marks, so its centre is a mean and needn't be a level. Weight in a distant band can pull a mark far out, and the centre too.", "The U lowers the filled states of the shell that it acts on and raises the empty ones, so these figures depend on its size.", "The shares of the highest filled and the lowest empty state are means over any states that are degenerate with them. Those within 0.3 eV can differ, since a flatter band nearby can outweigh that state.", "The rest of the states lies in shells that aren't named, such as most elements' outer s, or in no orbital, as between the atoms. Most metals' empty p shells aren't projected on, so their neighbours' counts and shares take in part of that weight.", "These states are calculated without spin–orbit coupling, which would split I 5p.", "The remaining notes are on the crystal's structure and ground state.", "In our tests on five chlorides and bromides, the gap in r²SCAN with a U was up to 1.5 eV too narrow.", "r²SCAN+U+rVV10 can choose the wrong magnetic order, or give one to a crystal that really has none.", "A U can give moments to a compound with one d electron that really has none, as it does the metal SrVO₃, and VO₂, whose ions really pair."], "caution": "The crystal's structure or ground state is in some doubt; see the notes after the results.", "values": {"filled_shells": {"Ti 3d": {"electrons_per_atom": 2.6, "centre_eV": -1.9, "lower_mark_eV": -4.6, "upper_mark_eV": -0.2}, "H 1s": {"electrons_per_atom": 1.0, "centre_eV": -4.95, "lower_mark_eV": -5.0, "upper_mark_eV": -4.8}, "I 5p": {"electrons_per_atom": 5.3, "centre_eV": -2.07, "lower_mark_eV": -3.5, "upper_mark_eV": -0.7}}, "shares_within_0.3_eV_of_the_valence_band_top_percent": {"Ti 3d": 52, "I 5p": 47, "the rest": 1}, "shares_within_0.3_eV_of_the_conduction_band_bottom_percent": {"Ti 3d": 84, "I 5p": 15, "the rest": 2}, "shares_of_the_highest_filled_state_percent": {"Ti 3d": 61, "I 5p": 39, "the rest": 1}, "shares_of_the_lowest_empty_state_percent": {"Ti 3d": 86, "I 5p": 12, "the rest": 2}}, "structure": {"cell": {"a": 8.06, "c": 6.636}, "sites": [["Ti", "2a", 0, 0, 0], ["H", "4f", "1/3", "2/3", 0.1938], ["I", "6h", 0.8372, 0.6744, 0.25]], "relaxed_in": "r²SCAN+U+rVV10 (U = 1.4 eV on Ti)", "starting_structure": "a calculated one from the Alexandria database"}, "ground_state": {"method": "r²SCAN+U+rVV10", "program": "our DFT code", "energy_above_hull_meV_per_atom": 32, "magnetic_order": "antiferromagnetic", "kind_of_order_is_decided_in_this_method": false}, "notes_on_the_results": {"notes": ["The remaining notes are on the crystal's structure and ground state.", "The magnetic order is undecided, since the states that were compared may fill their orbitals differently.", "The electrons with a U may settle in several states, and this is the lowest that a search found in this cell."]}, "run_times": {"this_property": ["Our DFT code, r²SCAN+U+rVV10 single point with density of states (24 atoms, 36 k-points, 252-point k-mesh for the density of states, spin-polarised): 87 s on 16 vCPUs (Intel Xeon)."]}}